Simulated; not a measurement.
{"formula": "BaMgCo2F8", "space_group": "P-1", "property": "refractive index and optical absorption", "method": {"name": "r²SCAN+U by independent particles, moved to HSE06's gap, without excitons, local fields, phonons or spin–orbit coupling", "program": "dft", "known_error": "We have no test on magnets, and in our tests on 54 other crystals with direct gaps over 1.2 eV, it missed the refractive index measured below the gap by 3% on average."}, "notes": ["In a magnet one shift for all transitions is crude, and those within an ion's own shell, which colour many such crystals, are missing.", "The onsets share the error of HSE06's gap. In our tests on 44 magnetic insulators of 3d metals, HSE06 missed the measured gap, mostly an edge of absorption, by 0.7 eV on average, and was usually too wide.", "The remaining notes are on the crystal's structure and ground state.", "In our tests on five chlorides and bromides, the gap in r²SCAN with a U was up to 1.5 eV too narrow. We have tested no fluoride, whose gap may be several eV too narrow.", "r²SCAN+U can choose the wrong magnetic order, or give one to a crystal that really has none."], "values": {"refractive_index_at_long_wavelengths": 1.49, "electronic_permittivity": 2.22, "refractive_index_at_589_nm": 1.5, "refractive_index_at_589_nm_by_polarisation": {"at 41° from b": 1.48, "at 34° from a": 1.5, "at 30° from c": 1.52}, "birefringence_at_long_wavelengths": 0.036, "birefringence_at_589_nm": 0.038, "abbe_number": 72, "onset_of_direct_absorption_at_1_per_μm_eV": 4.97, "onset_above_band_gap_eV": 0.11, "onset_of_direct_absorption_at_10_per_μm_eV": 7.71, "direct_absorption_at_589_nm_per_μm": 0, "efficiency_of_an_ideal_solar_cell_0.5_μm_thick_by_direct_absorption_percent": 0.0}, "structure": {"cell": {"a": 4.489, "b": 4.93, "c": 7.709, "alpha": 94.31, "beta": 92.99, "gamma": 92.76}, "sites": [["Ba", "1a", 0, 0, 0], ["Mg", "1b", 0, 0, 0.5], ["Co", "2i", 0.4831, 0.5291, 0.6932], ["F", "2i", 0.1448, 0.2294, 0.3194], ["F", "2i", 0.1842, 0.2306, 0.7111], ["F", "2i", 0.3318, 0.7314, 0.4873], ["F", "2i", 0.4512, 0.727, 0.9184]], "relaxed_in": "r²SCAN+U (U = 2.3 eV on Co)", "starting_structure": "a calculated one from the Alexandria database"}, "ground_state": {"method": "r²SCAN+U", "program": "dft", "energy_above_hull_meV_per_atom": 106, "magnetic_order": "antiferromagnetic"}, "notes_on_the_results": {"notes": ["Every transition is moved up by 1.00 eV, which makes the least direct gap 4.86 eV, as in HSE06. That is also its band gap.", "The transition across r²SCAN+U's least direct gap is weak: its Kane energy 2|p|²/m is 0.03 eV, as a mean over polarisations. No transition at that point up to 3.0 eV higher has a mean Kane energy of 1 eV.", "Some polarisation reaches 1 per μm at 4.92 eV, and each has done so by 6.02 eV. But they don't all reach it at once until 6.65 eV.", "Up to 12 eV, the mean ε₂, smoothed by 0.1 eV, has a peak of 1.5 at 10.0 eV."]}, "run_times": {"this_property": ["HSE06 single point (24 atoms, 16 k-points, spin-polarised): 71 s on 16 vCPUs (AMD EPYC).", "r²SCAN+U single point with independent-particle optics (24 atoms, 128 k-points, 213 bands, k·p interpolation between the k-points, spin-polarised): 2.8 min on 16 vCPUs (AMD EPYC).", "r²SCAN+U single point with independent-particle optics (24 atoms, 128 k-points, 1 k-point for the optics, 72 empty bands, spin-polarised): 2.9 min on 16 vCPUs (AMD EPYC).", "Together these used 1.8 vCPU-hours."]}}